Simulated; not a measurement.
{"formula": "CuMgRhO4", "space_group": "Imma", "property": "magnetocrystalline anisotropy and orbital moments", "method": {"name": "r²SCAN with spin–orbit coupling, by second variation with a local stand-in for r²SCAN's exchange–correlation kernel in the spins' response", "program": "dft", "known_error": "On 20 ferromagnetic metals in our tests, given their measured structures and orders, it had the measured easy direction for 15 and the anisotropy constant within a factor of two for 10, but another order can reverse its sign."}, "notes": ["These values belong to the calculated collinear order, which may well not be the real one, and another order would have others.", "The finest k-mesh has 1,960 points, with 93 empty bands and a smearing of 0.1 eV.", "An element's sites are numbered as they come in the structure.", "The remaining notes are on the crystal's structure and ground state.", "r²SCAN+U can choose the wrong magnetic order, or give one to a crystal that really has none."], "caution": "Some of these results are doubtful; see the notes after them.", "values": {"anisotropy_constant_MJ_per_m3": null}, "structure": {"cell": {"a": 5.758, "b": 6.008, "c": 8.899}, "sites": [["Cu", "4c", 0.25, 0.25, 0.25], ["Mg", "4e", 0, 0.25, 0.6538], ["Rh", "4a", 0, 0, 0], ["O", "8h", 0, 0.031, 0.2261], ["O", "8i", 0.2236, 0.25, 0.977]], "relaxed_in": "r²SCAN+U (U = 3 eV on Cu)", "starting_structure": "a calculated one from the Alexandria database"}, "ground_state": {"method": "r²SCAN+U", "program": "dft", "energy_above_hull_meV_per_atom": 71, "magnetic_order": "ferrimagnetic"}, "notes_on_the_results": {"notes": ["None of the figures below is given as a value, since it is an oxide or a halide that comes out as a metal, which is often false and then spoils the anisotropy.", "Spin–orbit coupling is added to the collinear state by second variation. In r²SCAN the spin moments within atomic spheres are Cu 0.53, Rh −0.38, O1 0.10, O2 −0.12 μB. This calculation leaves out the U, so its moments and gap differ from the ground state's. The magnetic atoms are taken to be those of Cu and Rh.", "The easiest direction comes out as c. Spins along a cost 0.74 meV per magnetic atom more, and along b, the hardest, 1.05. The barrier between the first two is K = 3.08 MJ/m³, to within about 0.15 from the k-points and their smearing.", "Orbital moments within atomic spheres, in second variation, with the spins along c and then along a, and positive where parallel to the atom's spin: Cu 0.066 and 0.018; Rh 0.076 and 0.046; O1 −0.005 and −0.001; O2 0.002 and 0.008 μB.", "In the calculated order, spins are parallel out to 3.00 Å, and opposed in all of the Cu–Rh pairs at 3.05 Å. The real crystal's pattern can be another.", "The remaining notes are on the crystal's structure and ground state.", "The crystal comes out as a metal with its U, which suits insulators: a U favours moments, and an order of charges or orbitals that would open a gap can be missed.", "The ground state leaves out spin–orbit coupling, which is strong on Rh, and can change or remove the moments, and with them the order and any gap."]}, "run_times": {"this_property": ["r²SCAN single point with force-theorem magnetic anisotropy, 2 runs (14 atoms, 245 k-points, spin-polarised): 37 s and 1.9 min (1,960-point k-mesh for the non-self-consistent bands) on 16 vCPUs (AMD EPYC).", "pymatgen, Ewald sums of magnetic dipoles: 1 s on 4 vCPUs (AMD EPYC).", "Together these used 41 vCPU-minutes."]}}